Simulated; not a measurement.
{"formula": "VNi9Cu2", "space_group": "P4/mmm", "property": "magnetic ground state among collinear orders", "method": {"name": "r²SCAN", "program": "dft", "known_error": "On metals of V to Ni other than oxides and halides in our tests, it told rightly whether a magnet has a net moment or is an antiferromagnet in 82 of 96, made strong magnets' net moments 14% too large on average, and gave moments to 13 of 22 that have no magnetic order. Its competing phases and elements may have used any of our builds. Put on one zero, their energies agreed within 0.13 meV per atom in nine of ten, but about one magnetic run in fifty ended in another state."}, "notes": ["The moments are spins alone, and a site's is that within a sphere whose radius is about 0.4 of its atom's shortest bond.", "A label such as Ni1 counts that element's sites, in the structure's order.", "Moments that are too large can reverse the polarisation's sign, as they do in iron.", "In our tests r²SCAN made most magnetic metals' net moments too large, a few by over half. A weak moment can be several times too large, and even a large one may not be real."], "caution": "Some of these results are doubtful; see the notes after them.", "structure": {"cell": {"a": 3.507, "c": 10.489}, "sites": [["V", "1a", 0, 0, 0], ["Ni", "1c", 0.5, 0.5, 0], ["Ni", "2e", 0, 0.5, 0.5], ["Ni", "2h", 0.5, 0.5, 0.333], ["Ni", "4i", 0, 0.5, 0.1649], ["Cu", "2g", 0, 0, 0.3345]], "relaxed_in": "r²SCAN", "starting_structure": "a calculated one from the Alexandria database"}, "values": {"magnetic_order": "ferromagnetic", "kind_of_order_is_decided_in_this_method": false, "net_moment_μB_per_formula_unit": 3.41, "magnetisation_T": 0.31, "site_moments_μB": {"V": -0.22, "Ni1": 0.13, "Ni2": 0.69, "Ni3": 0.61, "Ni4": 0.29, "Cu": 0.05}, "spin_polarisation_at_fermi_level_percent": -55, "list_of_orders": [{"order": "parallel spins", "energy_meV_per_magnetic_atom": 0}, {"order": "spins opposed in none of the Ni2–Ni3 pairs at 2.48 Å, all of the Ni4–Ni4 pairs at 3.46 Å, none of the Ni3–Ni3 pairs at 3.51 Å and all at 6.99 Å", "energy_meV_per_magnetic_atom": 1.9}, {"order": "spins opposed in all of the Ni4–Ni4 pairs at 3.46 Å, 1/5 of the Ni3–Ni3 pairs at 3.51 Å and all at 6.99 Å (0.4 to 0.7 μB on only 3/4 of the Ni)", "energy_meV_per_magnetic_atom": 56}]}, "ground_state": {"method": "r²SCAN", "program": "dft", "energy_above_hull_meV_per_atom": 30}, "notes_on_the_results": {"notes": ["By their coarse meshes of k-points, the list's energies can be several meV off.", "The polarisation is averaged over about 0.1 eV, and is negative since it favours the minority spin.", "The magnetic order is undecided, since the lowest states are too close to rank with confidence. One of them has opposed spins and no net moment, and the values are for another.", "This is the lowest state found from 58 collinear starts. The list's distances and energies, per magnetic atom, are from rougher runs with fewer k-points, on the structure relaxed from parallel spins. With the full k-points, and relaxed only where that promised a gain, the best other state lies 1.9 meV per magnetic atom higher. The list leaves out further states, from +56 up. The atoms that count as magnetic here are 4/9 of the Ni."]}}